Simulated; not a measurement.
{"formula": "RhPd", "space_group": "R-3m", "property": "plasma frequency and Fermi velocity", "method": {"name": "r²SCAN", "program": "The DFT code and BoltzTraP2 26.3.1", "known_error": "In our tests on 28 metals, its plasma frequencies missed the measured ones by 13% in the median and were mostly too high, most of all in the magnets Fe and FeSn, at 1.7 and 2.6 times the measured."}, "notes": ["BoltzTraP2 interpolated the bands from 1064 irreducible k-points. The sums over the Fermi surface are at 300 K, without spin–orbit coupling. The plasma frequency is Drude's, unscreened. All electrons are taken to have one mean free path λ, which isn't calculated. Correlations that make electrons heavier are left out."], "caution": "The crystal's structure or ground state is in some doubt; see the notes after the results.", "values": {"plasma_frequency_eV": 6.69, "rms_fermi_velocity_1e5_m_per_s": 3.68, "resistivity_times_mean_free_path_1e-16_ohm_m2": 4.8, "lowest_plasma_frequency_eV": 6.0, "highest_plasma_frequency_eV": 7.02, "resistivity_times_mean_free_path_along_best_axis_1e-16_ohm_m2": 4.54, "resistivity_times_mean_free_path_along_worst_axis_1e-16_ohm_m2": 5.44}, "structure": {"cell": {"a": 2.729, "c": 26.623}, "sites": [["Rh", "6c", 0, 0, 0.1272], ["Pd", "6c", 0, 0, 0.3765]], "relaxed_in": "r²SCAN", "starting_structure": "a calculated one from the Alexandria database"}, "ground_state": {"method": "r²SCAN", "program": "dft", "energy_above_hull_meV_per_atom": 44, "magnetic_order": "none"}, "notes_on_the_results": {"notes": ["The plasma frequency is 7.02 eV in the ab plane and 6.00 along c, with a root mean square of 6.69. On their own k-mesh, these sums have 1.81 states per eV and atom at the Fermi level.", "The resistivity times λ is 4.54 × 10⁻¹⁶ Ω m² in the ab plane and 5.44 along c, with a harmonic mean of 4.80.", "The remaining notes are on the crystal's structure and ground state.", "Learned potentials relaxed some other structures of this formula and put them higher, and DFT didn't calculate them, so one may still be lower."]}, "run_times": {"this_property": ["r²SCAN single point with band energies, 4 runs (4 atoms, 784 k-points): from 12 s (bands at 160 k-points) to 16 s (bands at 320 k-points) on 4 vCPUs (AMD EPYC), summing to 58 s.", "r²SCAN single point with band energies (4 atoms, 784 k-points, bands at 1,064 k-points): 10 s on 16 vCPUs (AMD EPYC).", "BoltzTraP2, band interpolation and Boltzmann transport, 3 runs (4 atoms, 11 bands): from 15 s (160 irreducible k-points) to 32 s (1,064 irreducible k-points) on 4 vCPUs (AMD EPYC), summing to 68 s.", "Together these used 11 vCPU-minutes."]}}